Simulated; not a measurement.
{"formula": "K3Ta2AsS11", "space_group": "Cc", "property": "relaxed structure and ground state", "method": {"name": "r²SCAN-L", "program": "VASP 6.6.1", "in_general": "The crystal is relaxed with density functional theory in VASP, a plane-wave PAW code, using r²SCAN-L, a meta-GGA functional that takes the density's Laplacian in place of the orbitals' kinetic energy, with spin. DFT starts from a learned potential's guess (PET-MAD or PET-OMat) where that lies near the starting structure, and from the starting structure too where the guess goes far. A few collinear magnetic orders are tried wherever a moment survives, and the relaxation keeps the starting symmetry unless such an order lowers it. All this is at 0 K, for perfectly ordered crystals, without zero-point energy, spin–orbit coupling, a Hubbard U or long-range dispersion forces. VASP gives the energies, forces and stresses, and our own optimiser moves the atoms and the cell, with the stress corrected for the finite cutoff. With moments it converges badly in VASP at these settings. In our tests on 16 small magnets a tenth of its runs failed, and only four crystals had a result after four or more hours on 16 CPUs. Four elements that it doesn't take here converged in it to energies that seem too low by over 0.1 eV per atom, and a compound could do the same.", "caveats": ["In our tests this functional took one or more elements, which it isn't run on, to energies that seem too low by over 0.1 eV per atom. A compound could do the same."]}, "structure": {"cell": {"a": 14.433, "b": 12.609, "c": 9.577, "beta": 99.98}, "sites": [["K", "4a", 0, 0.0663, 0], ["K", "4a", 0.1246, 0.4127, 0.7594], ["K", "4a", 0.2449, 0.0706, 0.6597], ["Ta", "4a", 0.2001, 0.2299, 0.2804], ["Ta", "4a", 0.3897, 0.2907, 0.0976], ["As", "4a", 0.4628, 0.1481, 0.8318], ["S", "4a", 0.0379, 0.1672, 0.6866], ["S", "4a", 0.0971, 0.3027, 0.071], ["S", "4a", 0.1184, 0.3501, 0.4268], ["S", "4a", 0.1323, 0.0795, 0.3331], ["S", "4a", 0.205, 0.2037, 0.0252], ["S", "4a", 0.3034, 0.4572, 0.0379], ["S", "4a", 0.3083, 0.4072, 0.2451], ["S", "4a", 0.3326, 0.2496, 0.4814], ["S", "4a", 0.3675, 0.1647, 0.3107], ["S", "4a", 0.3998, 0.3101, 0.8424], ["S", "4a", 0.4069, 0.0975, 0.0314]], "relaxed_in": "r²SCAN-L", "starting_structure": "a measured one from the Crystallography Open Database", "before_relaxation": {"space_group": "Cc", "cell": {"a": 14.257, "b": 12.415, "c": 9.451, "beta": 100.12}, "sites": [["K", "4a", 0, 0.0671, 0], ["K", "4a", 0.1236, 0.4172, 0.7559], ["K", "4a", 0.2477, 0.0752, 0.6657], ["Ta", "4a", 0.2015, 0.2287, 0.2781], ["Ta", "4a", 0.3895, 0.2894, 0.094], ["As", "4a", 0.4659, 0.1484, 0.8279], ["S", "4a", 0.0386, 0.1686, 0.6828], ["S", "4a", 0.0967, 0.3052, 0.0686], ["S", "4a", 0.1202, 0.3489, 0.4289], ["S", "4a", 0.1321, 0.0787, 0.3321], ["S", "4a", 0.2045, 0.2043, 0.0201], ["S", "4a", 0.3028, 0.4581, 0.035], ["S", "4a", 0.3089, 0.4073, 0.2439], ["S", "4a", 0.336, 0.2475, 0.4804], ["S", "4a", 0.3691, 0.1612, 0.3073], ["S", "4a", 0.3999, 0.3108, 0.8359], ["S", "4a", 0.4057, 0.0947, 0.0237]]}}, "values": {"volume_Å3_per_atom": 25.24, "density_g_per_cm3": 3.51, "formation_energy_eV_per_atom": -0.958, "band_gap_eV": 1.98, "least_direct_gap_eV": 2.04, "magnetic_order": "none"}, "measured": ["Measured at 100 K: a = 14.257 Å, b = 12.415 Å, c = 9.451 Å and β = 100.12° (Bera et al., Journal of the American Chemical Society, 2008; COD 4101693). The relaxed volume is 4.2% larger. In the measured cell, the relaxed fractional coordinates put every atom within 0.10 Å of its measured place."], "notes_on_the_results": {"notes": ["Relaxed K₃Ta₂AsS₁₁: space group Cc, 34 atoms in the primitive cell, 25.24 Å³ per atom, 3.51 g/cm³", "Neighbours: K1 has 10 S at 3.23 to 3.75 Å [2 more S at 4.11 to 4.15 Å]. K2 has 12 S at 3.27 to 4.12 Å and 1 As at 3.91 Å [1 more As at 4.42 Å]. K3 has 10 S at 3.15 to 4.01 Å and 1 As at 3.43 Å [1 more S at 4.21 Å]. Ta1 has 7 S at 2.23 to 2.78 Å [distorted TaS₇ pentagonal bipyramid]. Ta2 has 7 S at 2.22 to 2.85 Å [distorted TaS₇ pentagonal bipyramid]. As has 3 S (1 at 2.25, 1 at 2.27 and 1 at 2.29 Å) and 2 K at 3.43 and 3.91 Å. S1 and S4 have 1 Ta at 2.22 to 2.23 Å and 4 K at 3.15 to 3.44 Å. S2, S6 and S8 have 1 S at 2.07 to 2.10 Å, 1 Ta at 2.46 to 2.48 Å (S–S–Ta 65 to 66°) and 2 K at 3.22 to 3.42 Å. S3 has 1 As at 2.27 Å, 1 Ta at 2.49 Å (As–S–Ta 108°) and 2 K at 3.27 and 3.40 Å. S5 has 1 S at 2.10 Å, 2 Ta at 2.48 and 2.85 Å and 3 K (1 at 3.40, 1 at 3.70 and 1 at 3.71 Å). S7 has 1 S at 2.07 Å, 2 Ta at 2.47 and 2.78 Å and 2 K at 3.37 and 3.51 Å. S9 has 1 S at 2.09 Å, 2 Ta at 2.52 and 2.65 Å and 2 K at 3.62 and 3.95 Å. S10 has 1 As at 2.25 Å, 1 Ta at 2.49 Å (As–S–Ta 93°) and 1 K at 3.75 Å. S11 has 1 As at 2.29 Å, 1 Ta at 2.54 Å (As–S–Ta 90°) and 3 K (1 at 3.50, 1 at 3.53 and 1 at 3.92 Å). The shortest Ta–Ta distance is 3.58 Å and K–K 3.99 Å.", "Formation energy: −0.958 eV per atom, from bcc K (space group Im-3m), bcc Ta (space group Im-3m), grey As (space group R-3m) and orthorhombic S₈ (space group Fddd).", "Magnetism: no moments survive from a start with parallel spins.", "Band gap (r²SCAN-L): 1.98 eV, indirect, from the zone-boundary point k = (1, 0, 0) to a point near k = (0.86, 0, −0.58). At their nearest, the two edges' k-points lie 0.28 Å⁻¹ apart. The least direct gap is 2.04 eV, at a point near k = (0.73, 0.13, −0.57). Here k is in the reciprocal axes of the conventional cell."]}, "run_times": {"this_calculation": ["The learned potential PET-MAD, first guess at the structure, which DFT may not use (34 atoms): 16 s on 4 vCPUs (AMD EPYC).", "VASP, r²SCAN-L single point, 2 runs (34 atoms): 16 min (9 k-points, spin-polarised, light settings) and 17 min (24 k-points) on 16 vCPUs (AMD EPYC).", "The learned potential PET-OMat, finite-difference Hessian to precondition DFT's relaxation (34 atoms): 25 s on 4 vCPUs (AMD EPYC).", "VASP, r²SCAN-L relaxation (34 atoms, 9 k-points, 4 steps): 52 min on 16 vCPUs (AMD EPYC).", "VASP, r²SCAN-L single point with band energies (34 atoms, 12 k-points, bands at 157 k-points): 68 min on 16 vCPUs (AMD EPYC).", "Together these used 41 vCPU-hours."]}}